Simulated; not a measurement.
{"series": "Wet etching by HF, with 3 further water molecules: MF–H with two M′H₃ groups", "what_changes": "the elements M and M′", "about": "These values are gathered from the members' own records, and the series may have further members that aren't given here. A pair of members is compared in the methods that have both. The methods disagree on it if two put it in opposite orders, each by more than any stated margin, and it's otherwise too close to tell if one is within that margin. Signs are counted likewise. A percentage is null where the mean size is within the margin. Agreement between methods doesn't show that they're right.", "quantities": [{"quantity": "the free-energy barrier at 25 °C, in kJ/mol, as the largest rise from the separate reactants, their complex or an intermediate", "methods_and_checks": ["Each cluster is a free molecule, whose name gives the bond that breaks after a dash, or as atoms 1 and 2 of its SMILES, and one step's rate isn't a film's etch rate. The functionals' values are def2-TZVPD single points by PySCF 2.15.1, in SMD water unless another continuum is named, on B3LYP-D4's structures, which a learned potential proposed, and with B3LYP-D4's vibrations. Any CCSD(T) is Psi4 1.11's DLPNO, with MP2's correction to the basis limit and ωB97M-V's solvation. The separate reactants are the cluster alone, and the etchant with its waters, each at 1 mol/L but for water, which is pure. Every method's barrier is along the path whose top is the lowest found by ωB97M-V, though it may start from a minimum beside that path, and every method's highest free energy is on that same path, which needn't be the lowest by the other methods. These calculations missed their check against measurements. ωB97M-V's barriers are 13 kJ/mol (17%) off on average for molecules in water, and order 49 of 53 clearly different pairs rightly, but its differences are about as far off as the measured ones are large. Against films' etch rates it's 27 kJ/mol (30%) off for Si, Ge and their compounds, and 44 (54%) too low for metals' oxides. It orders only 24 of 35 clear pairs of films rightly, and wrongly makes nitride faster than silica in dilute HF, and Ge slower than Si in H₂O₂."], "members": [{"member": "Si(GeH₃)₂F–H", "note": "Associative.", "ωB97M-V": 64.5, "PBE0-D3(BJ)": 58.6, "r²SCAN-D4": 46.0, "LC-ωPBE-D3(BJ)": 67.2, "ωB97M-V in C-PCM": 71.7}, {"member": "Ge(SiH₃)₂F–H", "note": "Associative.", "ωB97M-V": 122.7, "PBE0-D3(BJ)": 115.3, "r²SCAN-D4": 101.8, "LC-ωPBE-D3(BJ)": 127.3, "ωB97M-V in C-PCM": 129.7}, {"member": "Ge(GeH₃)₂F–H", "note": "Associative.", "ωB97M-V": 122.3, "PBE0-D3(BJ)": 114.3, "r²SCAN-D4": 100.7, "LC-ωPBE-D3(BJ)": 126.6, "ωB97M-V in C-PCM": 130.5}], "agreement": {"margin": 4.0, "all methods": {"on_each_member's_sign": {"agree": 3, "disagree": 0}, "on_each_pair's_order": {"agree": 2, "disagree": 0, "too_close_to_tell": 1}}, "PBE0-D3(BJ) against ωB97M-V": {"on_each_member's_sign": {"agree": 3, "disagree": 0}, "on_each_pair's_order": {"agree": 2, "disagree": 0, "too_close_to_tell": 1}, "mean_difference": -7.1, "mean_absolute_difference_as_percent_of_the_mean_size": 6.9, "mean_absolute_difference_in_changes_between_members_as_percent_of_their_mean_size": 3.6}, "r²SCAN-D4 against ωB97M-V": {"on_each_member's_sign": {"agree": 3, "disagree": 0}, "on_each_pair's_order": {"agree": 2, "disagree": 0, "too_close_to_tell": 1}, "mean_difference": -20.3, "mean_absolute_difference_as_percent_of_the_mean_size": 19.7, "mean_absolute_difference_in_changes_between_members_as_percent_of_their_mean_size": 5.3}, "LC-ωPBE-D3(BJ) against ωB97M-V": {"on_each_member's_sign": {"agree": 3, "disagree": 0}, "on_each_pair's_order": {"agree": 2, "disagree": 0, "too_close_to_tell": 1}, "mean_difference": 3.87, "mean_absolute_difference_as_percent_of_the_mean_size": 3.7, "mean_absolute_difference_in_changes_between_members_as_percent_of_their_mean_size": 3.3}, "ωB97M-V in C-PCM against ωB97M-V": {"on_each_member's_sign": {"agree": 3, "disagree": 0}, "on_each_pair's_order": {"agree": 2, "disagree": 0, "too_close_to_tell": 1}, "mean_difference": 7.47, "mean_absolute_difference_as_percent_of_the_mean_size": 7.2, "mean_absolute_difference_in_changes_between_members_as_percent_of_their_mean_size": 2.1}}}, {"quantity": "the path's highest free energy above the separate reactants at 25 °C, in kJ/mol", "methods_and_checks": ["Each cluster is a free molecule, whose name gives the bond that breaks after a dash, or as atoms 1 and 2 of its SMILES, and one step's rate isn't a film's etch rate. The functionals' values are def2-TZVPD single points by PySCF 2.15.1, in SMD water unless another continuum is named, on B3LYP-D4's structures, which a learned potential proposed, and with B3LYP-D4's vibrations. Any CCSD(T) is Psi4 1.11's DLPNO, with MP2's correction to the basis limit and ωB97M-V's solvation. The separate reactants are the cluster alone, and the etchant with its waters, each at 1 mol/L but for water, which is pure. Every method's barrier is along the path whose top is the lowest found by ωB97M-V, though it may start from a minimum beside that path, and every method's highest free energy is on that same path, which needn't be the lowest by the other methods. These calculations missed their check against measurements. ωB97M-V's barriers are 13 kJ/mol (17%) off on average for molecules in water, and order 49 of 53 clearly different pairs rightly, but its differences are about as far off as the measured ones are large. Against films' etch rates it's 27 kJ/mol (30%) off for Si, Ge and their compounds, and 44 (54%) too low for metals' oxides. It orders only 24 of 35 clear pairs of films rightly, and wrongly makes nitride faster than silica in dilute HF, and Ge slower than Si in H₂O₂."], "members": [{"member": "Si(GeH₃)₂F–H", "ωB97M-V": 64.5, "PBE0-D3(BJ)": 58.6, "r²SCAN-D4": 46.0, "LC-ωPBE-D3(BJ)": 67.2, "ωB97M-V in C-PCM": 71.7}, {"member": "Ge(SiH₃)₂F–H", "ωB97M-V": 122.7, "PBE0-D3(BJ)": 115.3, "r²SCAN-D4": 101.8, "LC-ωPBE-D3(BJ)": 127.3, "ωB97M-V in C-PCM": 129.7}, {"member": "Ge(GeH₃)₂F–H", "ωB97M-V": 122.3, "PBE0-D3(BJ)": 114.3, "r²SCAN-D4": 100.7, "LC-ωPBE-D3(BJ)": 126.6, "ωB97M-V in C-PCM": 130.5}], "agreement": {"margin": 4.0, "all methods": {"on_each_member's_sign": {"agree": 3, "disagree": 0}, "on_each_pair's_order": {"agree": 2, "disagree": 0, "too_close_to_tell": 1}}, "PBE0-D3(BJ) against ωB97M-V": {"on_each_member's_sign": {"agree": 3, "disagree": 0}, "on_each_pair's_order": {"agree": 2, "disagree": 0, "too_close_to_tell": 1}, "mean_difference": -7.1, "mean_absolute_difference_as_percent_of_the_mean_size": 6.9, "mean_absolute_difference_in_changes_between_members_as_percent_of_their_mean_size": 3.6}, "r²SCAN-D4 against ωB97M-V": {"on_each_member's_sign": {"agree": 3, "disagree": 0}, "on_each_pair's_order": {"agree": 2, "disagree": 0, "too_close_to_tell": 1}, "mean_difference": -20.3, "mean_absolute_difference_as_percent_of_the_mean_size": 19.7, "mean_absolute_difference_in_changes_between_members_as_percent_of_their_mean_size": 5.3}, "LC-ωPBE-D3(BJ) against ωB97M-V": {"on_each_member's_sign": {"agree": 3, "disagree": 0}, "on_each_pair's_order": {"agree": 2, "disagree": 0, "too_close_to_tell": 1}, "mean_difference": 3.87, "mean_absolute_difference_as_percent_of_the_mean_size": 3.7, "mean_absolute_difference_in_changes_between_members_as_percent_of_their_mean_size": 3.3}, "ωB97M-V in C-PCM against ωB97M-V": {"on_each_member's_sign": {"agree": 3, "disagree": 0}, "on_each_pair's_order": {"agree": 2, "disagree": 0, "too_close_to_tell": 1}, "mean_difference": 7.47, "mean_absolute_difference_as_percent_of_the_mean_size": 7.2, "mean_absolute_difference_in_changes_between_members_as_percent_of_their_mean_size": 2.1}}}, {"quantity": "the free energy of the whole reaction with the neutral reagent, between separate molecules with no explicit water at 25 °C, in kJ/mol", "methods_and_checks": ["Each cluster is a free molecule, whose name gives the bond that breaks after a dash, or as atoms 1 and 2 of its SMILES, and one step's rate isn't a film's etch rate. The functionals' values are def2-TZVPD single points by PySCF 2.15.1, in SMD water unless another continuum is named, on B3LYP-D4's structures, which a learned potential proposed, and with B3LYP-D4's vibrations. Any CCSD(T) is Psi4 1.11's DLPNO, with MP2's correction to the basis limit and ωB97M-V's solvation. The separate reactants are the cluster alone, and the etchant with its waters, each at 1 mol/L but for water, which is pure.", "Against eight measured equilibria, ωB97M-V's net reactions are 28 kJ/mol (109%) too favourable for the four in which HF replaces a borate's OH, and 6 (47%) off on average for the rest.", "Against the NBS tables (Wagman et al., J. Phys. Chem. Ref. Data 11, Suppl. 2, 1982), ωB97M-V in SMD hydrates a lone HF 14 kJ/mol (43%) too weakly, and a water 4 kJ/mol (16%) too strongly, which by itself makes the side with HF too high."], "members": [{"member": "Si(GeH₃)₂F–H", "ωB97M-V": -106.2, "PBE0-D3(BJ)": -96.0, "r²SCAN-D4": -112.0, "LC-ωPBE-D3(BJ)": -99.8, "CCSD(T)": -103.9, "ωB97M-V in C-PCM": -108.9}, {"member": "Ge(SiH₃)₂F–H", "ωB97M-V": -42.7, "PBE0-D3(BJ)": -34.0, "r²SCAN-D4": -49.5, "LC-ωPBE-D3(BJ)": -36.3, "CCSD(T)": -35.6, "ωB97M-V in C-PCM": -45.7}, {"member": "Ge(GeH₃)₂F–H", "ωB97M-V": -46.9, "PBE0-D3(BJ)": -38.7, "r²SCAN-D4": -53.8, "LC-ωPBE-D3(BJ)": -40.5, "CCSD(T)": -39.3, "ωB97M-V in C-PCM": -44.7}], "agreement": {"margin": 4.0, "all methods": {"on_each_member's_sign": {"agree": 3, "disagree": 0}, "on_each_pair's_order": {"agree": 2, "disagree": 0, "too_close_to_tell": 1}}, "PBE0-D3(BJ) against ωB97M-V": {"on_each_member's_sign": {"agree": 3, "disagree": 0}, "on_each_pair's_order": {"agree": 3, "disagree": 0}, "mean_difference": 9.03, "mean_absolute_difference_as_percent_of_the_mean_size": 13.8, "mean_absolute_difference_in_changes_between_members_as_percent_of_their_mean_size": 3.1}, "r²SCAN-D4 against ωB97M-V": {"on_each_member's_sign": {"agree": 3, "disagree": 0}, "on_each_pair's_order": {"agree": 3, "disagree": 0}, "mean_difference": -6.5, "mean_absolute_difference_as_percent_of_the_mean_size": 10.0, "mean_absolute_difference_in_changes_between_members_as_percent_of_their_mean_size": 1.7}, "LC-ωPBE-D3(BJ) against ωB97M-V": {"on_each_member's_sign": {"agree": 3, "disagree": 0}, "on_each_pair's_order": {"agree": 3, "disagree": 0}, "mean_difference": 6.4, "mean_absolute_difference_as_percent_of_the_mean_size": 9.8, "mean_absolute_difference_in_changes_between_members_as_percent_of_their_mean_size": 0.0}, "CCSD(T) against ωB97M-V": {"on_each_member's_sign": {"agree": 3, "disagree": 0}, "on_each_pair's_order": {"agree": 2, "disagree": 0, "too_close_to_tell": 1}, "mean_difference": 5.67, "mean_absolute_difference_as_percent_of_the_mean_size": 8.7, "mean_absolute_difference_in_changes_between_members_as_percent_of_their_mean_size": 8.3}, "ωB97M-V in C-PCM against ωB97M-V": {"on_each_member's_sign": {"agree": 3, "disagree": 0}, "on_each_pair's_order": {"agree": 2, "disagree": 0, "too_close_to_tell": 1}, "mean_difference": -1.17, "mean_absolute_difference_as_percent_of_the_mean_size": 4.0, "mean_absolute_difference_in_changes_between_members_as_percent_of_their_mean_size": 8.2}}}]}